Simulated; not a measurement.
{"formula": "Rb2CdP2O6", "space_group": "R-3m", "property": "effective masses", "method": {"name": "r²SCAN without spin–orbit coupling or phonons, as the bare bands' conductivity masses, averaged over each edge's carriers at 300 K", "program": "The DFT code and BoltzTraP2 26.3.1", "known_error": "In our tests against HSE06 with spin–orbit coupling, r²SCAN's mean masses were 8% off for the electrons of 12 semiconductors and 13% off for the holes of nine, which were mostly too light."}, "notes": ["A carrier's mass is the harmonic mean over directions.", "The distance to the next band is the least at one k-point, among the states within 0.1 eV of the edge.", "Coordinates of k are in the reciprocal axes of the conventional cell.", "The remaining notes are on the crystal's structure and ground state.", "The gap in r²SCAN is typically 20 to 30% too narrow, by our tests."], "values": {"electron_mass_mₑ": 0.49, "electron_masses_by_direction_mₑ": {"in the ab plane": 0.54, "along c": 0.41}, "electron_density_of_states_mass_mₑ": 0.48, "effective_density_of_conduction_states_at_300_K_per_cm3": 8.4e+18, "conduction_bottom_at": "zone-boundary point k = (0, 0, 1.5)", "distance_to_the_next_conduction_band_eV": 2.52, "hole_mass_mₑ": 1.3, "hole_masses_by_direction_mₑ": {"in the ab plane": 2.0, "along c": 0.78}, "hole_density_of_states_mass_mₑ": 5.0, "effective_density_of_valence_states_at_300_K_per_cm3": 2.8e+20, "valence_top_at": "zone-boundary point k = (0, 0.5, 1)", "distance_to_the_next_valence_band_eV": 0.9}, "structure": {"cell": {"a": 5.823, "c": 17.001}, "sites": [["Rb", "6c", 0, 0, 0.227], ["Cd", "3a", 0, 0, 0], ["P", "6c", 0, 0, 0.4356], ["O", "18h", 0.1464, 0.8536, 0.5887]], "relaxed_in": "r²SCAN", "starting_structure": "a calculated one from the Alexandria database"}, "ground_state": {"method": "r²SCAN", "program": "dft", "energy_above_hull_meV_per_atom": 34, "magnetic_order": "none"}, "run_times": {"this_property": ["r²SCAN single point with band energies (11 atoms, 4×4×4 k-mesh, bands at 44 k-points): 10 s on 4 vCPUs (Intel Xeon).", "r²SCAN single point with band energies, 4 runs (11 atoms, 4×4×4 k-mesh): from 6 s (bands at 255 k-points) to 13 s (bands at 193 k-points) on 16 vCPUs (Intel Xeon), summing to 37 s.", "BoltzTraP2, band interpolation and Boltzmann transport (11 atoms, 2 bands, 452 irreducible k-points): 4 s on 4 vCPUs (AMD EPYC).", "Together these used 11 vCPU-minutes."]}}